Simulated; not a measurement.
{"formula": "SnMo6Se8", "space_group": "R-3", "property": "Bader charges", "method": {"name": "r²SCAN, with Bader's analysis of the density", "program": "our DFT code", "known_error": "In our tests on over 100 crystals, our DFT code's and VASP's mean charges of an element differed by 0.01 e in the median, and by about 0.3 e at most, in perchlorates, where our DFT code's match a calculation with all the electrons."}, "notes": ["Sites are numbered by element in the order of the structure's list, and are given only where an element's atoms differ by 0.05 e or more.", "A Bader charge is not an oxidation state: in a salt it's usually smaller, and in an alloy it also counts how the atoms share the space.", "Our own script averages the atoms' charges, and gives any maximum of the density on a bond between two like atoms of a non-metal or metalloid to those atoms.", "Electrons between the atoms, as in an electride, count as an atom's unless the density has a maximum there.", "The values leave out spin–orbit coupling."], "structure": {"cell": {"a": 9.626, "c": 11.942}, "sites": [["Sn", "3a", 0, 0, 0], ["Mo", "18f", 0.0144, 0.1664, 0.4074], ["Se", "6c", 0, 0, 0.2406], ["Se", "18f", 0.0031, 0.3725, 0.2512]], "relaxed_in": "r²SCAN", "starting_structure": "a calculated one from the Materials Project"}, "values": {"mean_charges_e": {"Sn": 1.06, "Mo": 0.84, "Se": -0.76}, "charges_of_unlike_sites_e": {"Se1": -0.69, "Se2": -0.79}, "mean_basin_volumes_Å3": {"Sn": 23.8, "Mo": 14.2, "Se": 26.3}}, "ground_state": {"method": "r²SCAN", "program": "our DFT code", "energy_above_hull_meV_per_atom": 28, "magnetic_order": "none"}, "notes_on_the_results": {"notes": ["The remaining notes are on the crystal's structure and ground state.", "The ground state's Fermi level lies about 0.3 eV below a gap of about 0.9 eV, with 2 holes between them for every 15 atoms."]}, "run_times": {"this_property": ["Our DFT code, r²SCAN single point with Bader charges (15 atoms, 250 k-points): 15 s on 16 vCPUs (AMD EPYC)."]}}